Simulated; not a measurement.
{"step": "dmbd* → CH3C(CH2)C(CH2)CH2* + H*", "abbreviations": {"dmbd": "2,3-dimethylbutadiene, C6H10"}, "face": "Ru(10-15)", "about": "Part of a network of reactions for the thermal atomic layer deposition of Ru on itself. The slab was cut from the crystal at rev-vdW-DF2's lattice (a = 2.711, c = 4.276 Å), and is 7.2 Å thick, with its lowest 50% of atoms held. It has narrow (0001) terraces, between steps of both close-packed sorts. In rev-vdW-DF2's tests of this slab with Cl, CO and an adatom, a finer k-mesh than the energies' moved an energy of adsorption by up to 0.01 eV (0.6%), a wider cell (where the site was the same) by 0.01 eV (0.6%), and more held layers by 0.13 eV (7.0%), where the percentages are of those energies' mean size.", "method": "Plane-wave PAW DFT in our DFT code. rev-vdW-DF2 made the structures and vibrations, from starts that learned potentials proposed, and r²SCAN+rVV10, optB88-vdW and RPBE are single points on those structures. optB88-vdW is close kin to rev-vdW-DF2, so their agreement shows little, and RPBE has no dispersion, so it binds large fragments too weakly. A star marks what is adsorbed. Each fragment is alone in its cell on a clean face, where a film that grows is crowded and rough. Energies are electronic, with no zero-point energy unless they say so. The slab is Ru80, with its lowest 40 atoms held, in a cell of 1.35 nm² by 25 Å, with a dipole correction. Its k-mesh is 2×2 shifted for structures and 3×3 for energies, which are extrapolated from a Gaussian smearing of 0.2 eV. Each energy had a search for lower electronic states. rev-vdW-DF2's also tested for a magnet, and the other methods have spin only where it found one. Wavenumbers are with the slab held still, so by the reduced mass the stretch of a bond to one of its atoms is too low, by up to about half where that atom is much the lighter. Reactants and products are each at their lowest found, and apart, from runs that aren't among those timed here. Free molecules and solids were relaxed in rev-vdW-DF2 too, in cells and meshes of their own, and each method has one cutoff for them and the slab. Atoms count as bonded within 1.22 times the sum of their covalent radii plus 0.1 Å, and hollows of different stacking aren't told apart.", "search": "The learned potential PET-MAD began 18 scans and 40 guesses with the bonds half made, and refined the lowest, which it also tried at 24 other places. Another learned potential climbed from 32 copies of the lowest tops. DFT tried 3 of the lowest paths, and a lower one may exist. Moves between sites and conformers are taken to be faster than the step. One calculator jumped between all these structures, which is the likely cause of any warning on its trajectory's energy.", "known_errors": ["Against 15 barriers of small molecules on Ru, Rh, Ir and NiAl, derived from measurements (three are those of functionals that match molecular beams, one of them RPBE), the mean absolute error was 0.41 eV (46% of the mean size) in rev-vdW-DF2, 0.50 (55%) in r²SCAN+rVV10, 0.35 (39%) in optB88-vdW and 0.16 (18%) in RPBE. On average rev-vdW-DF2 put the 7 from the gas 0.56 eV (77%) too low, the 5 splittings on the surface 0.29 eV (31%) too low and the 3 recombinations 0.28 eV (22%) too high. In rev-vdW-DF2, 29 differences between them of over 0.2 eV (0.87 on average) were 58% off, and 86% had the right sign. So rev-vdW-DF2 missed our pass mark (0.2 eV and 25%, with differences under 50% off and 85% right in sign). RPBE met it. Trends between faces are barely tested. No measured case had a halogen, a precursor or a large ligand, or was on Mo or a silicide.", "A random 162 steps were searched again on PET-MAD alone, about three times as hard and from another seed. In rev-vdW-DF2 its top was over 0.1 eV lower (about 14% of a typical barrier) in 24, and that much higher in 11. Only 10 of the lower ones were converged saddles that lead to the products, and those were at most 0.5 eV lower.", "As a test of the program alone, VASP made r²SCAN+rVV10 single points on the same structures for 1099 steps of smaller fragments without spin. Its barriers differed from our DFT code's by a mean 0.004 eV (0.6% of their mean size), and by at most 0.03."], "outcome": "The top is a saddle that was converged on DFT's forces, with a negative curvature along its mode. DFT relaxations from its two sides gave the structures before and after it. Those could stop at 0.05 eV/Å, so either may be a shelf and no true minimum.", "top_above_the_reactants_eV": {"rev-vdW-DF2": 0.55, "r²SCAN+rVV10": 0.54, "optB88-vdW": 0.65, "RPBE": 0.72, "range": "0.18 eV, 29% of their mean size (0.11 eV without RPBE)"}, "top_above_the_free_molecule_eV": {"rev-vdW-DF2": -2.62, "r²SCAN+rVV10": -3.05, "optB88-vdW": -2.45, "RPBE": -0.94, "range": "2.11 eV, 93% of their mean size (0.60 eV without RPBE)", "signs": "agree"}, "reaction_energy_eV": {"rev-vdW-DF2": -0.21, "r²SCAN+rVV10": -0.3, "optB88-vdW": -0.1, "RPBE": 0.02, "range": "0.32 eV, 203% of their mean size (0.20 eV without RPBE)", "signs": "too near zero to tell"}, "rates": {"about": "By transition-state theory, at kT/h over the highest in free energy of the top and the two sides, with no tunnelling, diffusion or count of equivalent paths. Where two fragments meet, a constant is per site, and is to be multiplied by both coverages. The adsorbate's atoms vibrate harmonically on a rigid slab, with imaginary modes and those under 50 cm⁻¹ raised to that, which understates the entropy of what is loosely bound.", "°C": [200, 300, 400], "forward": {"rev-vdW-DF2_zero_point_change_to_the_top_eV": -0.14, "rev-vdW-DF2_prefactor_over_the_top_at_300_°C_per_s": "3.1e+12", "log10_rate_constant_per_s": {"rev-vdW-DF2": [8.1, 8.9, 9.5], "r²SCAN+rVV10": [8.2, 8.9, 9.5], "optB88-vdW": [7.1, 8.0, 8.7], "RPBE": [6.3, 7.4, 8.2], "range": [1.9, 1.5, 1.3], "range_without_RPBE": [1.1, 0.9, 0.8]}}, "backward": {"rev-vdW-DF2_zero_point_change_to_the_top_eV": 0.0, "rev-vdW-DF2_prefactor_over_the_top_at_300_°C_per_s": "1.0e+13", "log10_rate_constant_per_s": {"rev-vdW-DF2": [4.9, 6.4, 7.4], "r²SCAN+rVV10": [3.9, 5.6, 6.7], "optB88-vdW": [5.0, 6.4, 7.4], "RPBE": [5.4, 6.8, 7.7], "range": [1.5, 1.2, 1.0], "range_without_RPBE": [1.1, 0.8, 0.7]}}, "from_the_gas": {"about": "Of an ideal gas that is trapped at every collision, and then either leaves or takes this step, on 15 sites a nm².", "collisions_per_site_and_s_at_10_Pa": [8900.0, 8100.0, 7500.0], "log10_chance_per_collision": {"rev-vdW-DF2": [0.0, 0.0, 0.0], "r²SCAN+rVV10": [0.0, 0.0, 0.0], "optB88-vdW": [0.0, 0.0, 0.0], "RPBE": [0.0, 0.0, 0.0], "range": [0.0, 0.0, 0.0], "range_without_RPBE": [0.0, 0.0, 0.0]}}}, "in_rev-vdW-DF2": {"apart": {"dmbd*": "C to 1 Ru (×3); C to 2 Ru", "CH3C(CH2)C(CH2)CH2*": "C to 1 Ru (×4); C to 2 Ru", "H*": "H to 2 Ru"}, "along_the_path": {"before": {"eV_against_the_top_on_the_structures_mesh": -0.43, "parting_C5–H6_Å": 1.1, "bonded": "C to 1 Ru (×4)"}, "top": {"eV_against_the_top_on_the_structures_mesh": 0.0, "parting_C5–H6_Å": 1.47, "bonded": "C to 1 Ru (×5); H to 1 Ru"}, "after": {"eV_against_the_top_on_the_structures_mesh": -0.4, "parting_C5–H6_Å": 2.58, "bonded": "C to 1 Ru (×5); H to 2 Ru"}}, "at_the_top": {"bonds_to_the_slab_Å": {"C1–Ru(s)": [2.21], "C4–Ru(s)": [2.24], "C5–Ru(s)": [2.29], "H6–Ru(s)": [1.79], "C9–Ru(s)": [2.17], "C10–Ru(s)": [2.19]}, "own_bonds_Å": {"C1–C4": 1.44, "C4–C5": 1.46, "C4–C9": 1.47, "C9–C10": 1.44, "C9–C13": 1.51}, "bader_charge_e": -0.36, "bader_charges_e": {"C1": -0.15, "C4": -0.07, "C5": -0.12, "C9": -0.09, "C10": -0.17, "C13": 0.03}, "work_function_eV": {"clean": 4.87, "with_it": 4.29}, "d_band_centre_of_the_bonded_atoms_when_clean_eV": -1.32, "largest_move_of_a_slab_atom_Å": 0.14, "wavenumbers_cm-1": "776i 71 76 97 181 212 289 319 339 371 395 425 457 467 481 634 684 692 713 875 878 887 904 964 974 1004 1018 1062 1164 1227 1305 1345 1356 1407 1412 1427 1436 1448 1461 2903 2924 2968 3009 3010 3016 3064 3083 3093", "structure_Å": "C1 0.00 0.00 1.89; H2 0.05 0.99 2.35; H3 0.94 -0.55 1.93; C4 -1.25 -0.71 1.95; C5 -2.41 0.17 1.83; H6 -2.79 0.47 0.44; H7 -3.40 -0.27 1.96; H8 -2.33 1.15 2.31; C9 -1.41 -2.18 1.95; C10 -0.25 -3.03 1.91; H11 -0.41 -4.08 2.21; H12 0.75 -2.67 2.16; C13 -2.75 -2.76 2.33; H14 -3.58 -2.36 1.73; H15 -2.75 -3.85 2.17; H16 -2.96 -2.57 3.39; Ru(s) -1.06 0.33 -0.02; Ru(s) -0.78 -2.40 -0.12"}}, "notes": ["No barrier was sought between the gas and its adsorbed state."], "run_times": ["a search for a fragment's poses with the learned potential PET-MAD (96 atoms): 775 s on 16 vCPUs (AMD EPYC).", "a search for a step's saddles with the learned potential PET-MAD (96 atoms): 1,269 s on 16 vCPUs (AMD EPYC).", "rev-vdW-DF2 search for a saddle and its ends in our DFT code, with the learned potential PET-MAD choosing the steps (96 atoms): 1,340 s on 16 vCPUs (AMD EPYC).", "rev-vdW-DF2 relaxation of a slab in our DFT code (80 atoms): 45 s on 16 vCPUs (AMD EPYC).", "rev-vdW-DF2 single point on a slab in our DFT code, with a search for lower electronic states, 3 runs (80 to 96 atoms): 31 to 415 s each on 16 vCPUs (AMD EPYC).", "r²SCAN+rVV10 single point on a slab in our DFT code, with a search for lower electronic states, 2 runs (80 to 96 atoms): 170 to 248 s each on 16 vCPUs (AMD EPYC).", "optB88-vdW single point on a slab in our DFT code, with a search for lower electronic states, 2 runs (80 to 96 atoms): 45 to 92 s each on 16 vCPUs (AMD EPYC).", "RPBE single point on a slab in our DFT code, with a search for lower electronic states, 2 runs (80 to 96 atoms): 39 to 68 s each on 16 vCPUs (AMD EPYC).", "searches for saddles and their ends with a learned potential, and not DFT (96 atoms): 20 s on one shared H100.", "rev-vdW-DF2 force constants of an adsorbate by finite differences in our DFT code, 3 runs (96 atoms): 754 to 1,531 s each on 16 vCPUs (AMD EPYC, Intel Xeon)."]}